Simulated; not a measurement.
{"material": "amorphous Zn₇₄In₁₃W₁₃ oxide", "nominal_atomic_percent": {"In": 5.59, "O": 56.99, "W": 5.59, "Zn": 31.83}, "how_its_cells_were_made": "The learned potential PET-MAD-S 1.6 cooled 6 melts of about 100 atoms (starting temperature 2200 to 2500 K) at 49 to 56 K/ps, with its pressure corrected to DFT's, to 45% of their starting temperature, and then to 300 K in a few ps. VASP, in r²SCAN+rVV10 without spin, then relaxed each glass's atoms and volume at 0 K. Springs kept the hot anions from pairing. So fast a quench leaves more disorder than a real glass has, and the composition may really crystallise or unmix.", "cell": "Number 2 of 6. One cell's values scatter about the glass's.", "atoms_in_the_cell": {"In": 6, "O": 59, "W": 6, "Zn": 32}, "structure": {"method": "A learned potential's quench, last relaxed in r²SCAN+rVV10 by our DFT code.", "cubic_cell_side_angstrom": 10.988, "positions_angstrom": {"In": [[8.38, 6.04, 0.07], [1.05, 7.89, 7.72], [8.27, 3.72, 1.99], [2.91, 4.48, 3.22], [6.15, 9.92, 4.06], [6.0, 9.31, 7.14]], "O": [[4.72, 7.64, 7.93], [0.56, 6.0, 6.81], [6.91, 7.44, 10.06], [6.55, 1.68, 8.8], [10.67, 3.76, 8.41], [0.32, 1.04, 7.86], [9.27, 7.7, 1.1], [9.52, 6.59, 9.44], [4.77, 10.89, 2.78], [1.19, 8.46, 0.84], [7.48, 10.02, 8.59], [7.31, 7.57, 7.44], [4.54, 2.54, 7.36], [0.89, 4.34, 3.55], [4.38, 6.26, 10.4], [9.62, 2.07, 2.22], [6.41, 2.82, 2.23], [8.15, 6.89, 4.0], [2.43, 8.19, 6.06], [4.58, 9.26, 5.38], [2.86, 5.84, 4.96], [8.95, 1.38, 9.96], [6.32, 8.5, 2.41], [2.22, 5.45, 1.35], [8.43, 10.09, 0.15], [6.27, 3.32, 5.6], [8.88, 4.07, 3.98], [7.59, 10.91, 2.91], [6.46, 0.58, 5.96], [1.75, 0.56, 2.34], [10.35, 1.49, 4.96], [8.07, 2.76, 7.21], [4.85, 5.06, 2.93], [7.38, 9.03, 5.48], [8.65, 5.67, 6.46], [3.72, 2.66, 3.98], [9.81, 5.12, 1.5], [6.11, 5.02, 8.57], [4.81, 3.35, 10.76], [1.46, 2.82, 6.15], [0.44, 10.22, 5.83], [0.78, 2.84, 0.31], [2.69, 1.35, 9.8], [10.12, 9.82, 2.98], [0.4, 7.22, 3.61], [2.45, 4.14, 8.93], [2.12, 9.61, 8.51], [8.17, 3.92, 10.53], [2.54, 0.6, 5.59], [4.66, 10.7, 7.8], [0.35, 0.08, 0.0], [3.36, 7.91, 3.19], [6.13, 0.45, 0.06], [4.02, 9.42, 10.83], [1.52, 6.97, 9.58], [5.43, 6.86, 4.92], [10.46, 8.91, 8.82], [9.91, 8.01, 5.96], [6.99, 5.49, 1.53]], "W": [[7.58, 0.16, 10.03], [5.59, 6.63, 9.13], [8.28, 7.36, 5.76], [0.71, 0.99, 6.11], [3.75, 7.49, 4.88], [6.31, 2.02, 6.97]], "Zn": [[6.27, 6.62, 2.97], [2.54, 8.43, 10.32], [10.25, 1.56, 0.51], [0.55, 4.39, 1.37], [1.38, 4.35, 7.36], [0.59, 10.08, 1.71], [3.84, 2.82, 9.22], [2.01, 1.21, 0.59], [0.49, 10.53, 9.19], [3.78, 10.76, 9.47], [9.33, 0.55, 3.42], [5.58, 3.42, 3.84], [10.51, 3.07, 3.78], [2.53, 5.47, 10.33], [9.95, 5.5, 7.96], [9.74, 6.66, 2.7], [6.47, 3.44, 9.88], [4.88, 9.33, 1.45], [5.34, 4.44, 1.17], [1.75, 7.21, 2.14], [3.36, 2.47, 5.87], [10.95, 8.94, 4.46], [3.13, 10.04, 6.76], [1.06, 2.71, 9.39], [10.76, 7.81, 10.6], [8.31, 9.19, 1.94], [6.21, 0.98, 1.94], [9.01, 3.05, 8.93], [3.19, 0.77, 3.5], [0.79, 5.84, 4.92], [8.62, 8.27, 8.79], [8.2, 3.95, 5.67]]}}, "density": {"method": "The volume that VASP's r²SCAN+rVV10 gave after the learned potential's quench.", "known_error": "It was 4% from the measured density (root mean square) in 45 oxide glasses and dense films.", "g_per_cm3": 6.04}, "thermal_conductivity": {"method": "Calculated by the harmonic theory of Allen and Feldman, in r²SCAN+rVV10 without spin, by our plane-wave PAW DFT code. That relaxed the cell's atoms again at its volume, to 0.003 eV/Å, and found its force constants by perturbation theory, at 500 eV and Γ. They were interpolated to 4×4×4 wavevectors, with the long-ranged forces of the Born charges. A mode's diffusivity sums its couplings to the others by the heat flux, and we gave that sum's delta function a Gaussian's standard deviation of 0.91 meV, which is four spacings of the lower half of the modes. The modes have Bose–Einstein statistics, and the structure is frozen at every temperature. Anharmonicity, the long free paths of sound waves, any electrons' heat and a film's interfaces are left out.", "known_error": "It usually reads low, and it failed its check on films. For about 55 bulk oxide glasses at room temperature, it gave a median 0.8 of the measured value, and 0.65 to 1.1 for eight in ten. About a quarter of those were measured as diffusivities, which we multiplied by our own heat capacities. For 19 oxide and nitride films the median was 0.8 too, but that range was 0.5 to 1.6, and it predicted the changes between one laboratory's films no better than assuming none. In–Zn and In–Ga–Zn oxides read 0.45 to 0.75, and no oxide of Hf or Zr could be checked. Other temperatures are nearly unchecked, and the cold values can be much lower still, as Si₃N₄'s was at 100 K.", "at_300_k_w_per_m_k": 0.642, "along_x_y_and_z_at_300_k_w_per_m_k": [0.629, 0.652, 0.645], "by_temperature_w_per_m_k": {"100 K": 0.389, "150 K": 0.493, "200 K": 0.562, "250 K": 0.609, "300 K": 0.642, "400 K": 0.682, "500 K": 0.704, "600 K": 0.717}}, "dielectric_response": {"method": "Perturbation theory in r²SCAN+rVV10 by our DFT code, on a shifted 2×2×2 mesh, with the ions' part from the harmonic modes at Γ. One soft mode can dominate that part in a cell.", "known_error": "These weren't themselves checked against measurements. In 356 oxide cells both constants were a median 2% above those of a method in VASP, whose static constant erred by about 25% against measured oxides. That one was 1.6 to 1.8 times too high for five of nine films with much La or Zr, and only 0.4 to 0.6 of the four highest measured constants, those of Nb₂O₅, SrTa₂O₆, LaLuO₃ and a bismuth borate.", "electronic_dielectric_constant": 4.11, "static_dielectric_constant": 12.5, "mean_born_charges_e": {"In": 3.29, "O": -2.02, "W": 5.21, "Zn": 2.13}}, "run_times": ["r²SCAN+rVV10 relaxation, perturbation theory with a field and Allen–Feldman sums in our DFT code (103 atoms): 663 s on 16 vCPUs (AMD EPYC)."]}